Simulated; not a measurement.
{"formula": "CsHgBr", "space_group": "Fmmm", "property": "band gap", "method": {"name": "HSE06, without phonons or spin–orbit coupling, but for the values that name the coupling", "program": "dft", "known_error": "In our tests on 150 semiconductors to which it gave 1 to 4 eV, HSE06 missed the measured gap by 0.3 eV on average, and was up to about 1 eV too narrow in ionic ones."}, "notes": ["The change that spin–orbit coupling makes to the gap is from HSE06 made self-consistent with it.", "In our tests on 16 gaps under 4 eV, HSE06 with the coupling was 0.2 eV narrower than measured on average, and it can be 1 eV narrower in an ionic crystal.", "Coordinates of k are in the reciprocal axes of the conventional cell."], "values": {"band_gap_eV": 1.14, "gap_type": "indirect", "valence_top_at": "Γ", "conduction_bottom_at": "zone-boundary point k = (1, 0, 0)", "least_direct_gap_eV": 2.33, "least_direct_gap_at": "zone-boundary point k = (0, 0, 1)", "band_gap_with_spin_orbit_eV": 1.05, "least_direct_gap_with_spin_orbit_eV": 2.28}, "structure": {"cell": {"a": 7.02, "b": 7.131, "c": 20.256}, "sites": [["Cs", "8i", 0, 0, 0.1608], ["Hg", "8h", 0, 0.2786, 0], ["Br", "8i", 0, 0, 0.3377]], "relaxed_in": "r²SCAN+rVV10", "starting_structure": "a calculated one from the Alexandria database"}, "ground_state": {"method": "r²SCAN+rVV10", "program": "dft", "energy_above_hull_meV_per_atom": 155, "band_gap_eV": 1.01, "band_gap_with_spin_orbit_eV": 0.92, "magnetic_order": "none"}, "notes_on_the_results": {"notes": ["The remaining notes are on the crystal's structure and ground state.", "The crystal's relaxation began in space group C2/m with 6 atoms in the primitive cell, and ended within 0.03 Å of the higher symmetry of space group Fmmm."]}, "run_times": {"this_property": ["HSE06 single point with band energies, 2 runs (6 atoms): 12 s (18 k-points, bands at 2 k-points) and 36 s (75 k-points, bands at 3 k-points) on 16 vCPUs (Intel Xeon).", "HSE06+SOC single point with band energies (6 atoms, 18 k-points, bands at 2 k-points): 78 s on 16 vCPUs (Intel Xeon).", "Together these used 34 vCPU-minutes."]}}